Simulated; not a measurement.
{"formula": "UCoB4", "space_group": "Pbam", "property": "Bader charges", "method": {"name": "r²SCAN, with Bader's analysis of the density", "program": "our DFT code", "known_error": "In our tests on over 100 crystals, our DFT code's and VASP's mean charges of an element differed by 0.01 e in the median, and by about 0.3 e at most, in perchlorates, where our DFT code's match a calculation with all the electrons."}, "notes": ["A Bader charge is not an oxidation state: in a salt it's usually smaller, and in an alloy it also counts how the atoms share the space.", "Our own script averages the atoms' charges, and gives any maximum of the density on a bond between two like atoms of a non-metal or metalloid to those atoms.", "Electrons between the atoms, as in an electride, count as an atom's unless the density has a maximum there.", "The values leave out spin–orbit coupling.", "The remaining notes are on the crystal's structure and ground state.", "A partly filled 5f shell has several states in r²SCAN, and a calculation can end in one that is up to 0.1 eV per atom above the lowest, with another gap and another ranking of the magnetic orders. In our tests, r²SCAN's volumes for metals with moments on uranium ran from 4% too small to 7% too large.", "DFT can miss strong correlation in the 5f bands of uranium, so the real states at the Fermi level may be quite different.", "r²SCAN can give a metal moments that are too large, or that the real one lacks, and can choose the wrong order."], "caution": "The crystal's structure or ground state is in some doubt; see the notes after the results.", "structure": {"cell": {"a": 5.909, "b": 11.428, "c": 3.428}, "sites": [["U", "4g", 0.1283, 0.1501, 0], ["Co", "4g", 0.1323, 0.4112, 0], ["B", "4h", 0.0251, 0.6909, 0.5], ["B", "4h", 0.113, 0.5456, 0.5], ["B", "4h", 0.1351, 0.9661, 0.5], ["B", "4h", 0.2153, 0.8139, 0.5]], "relaxed_in": "r²SCAN", "starting_structure": "a calculated one from the Materials Project"}, "values": {"mean_charges_e": {"U": 1.71, "Co": 0.34, "B": -0.51}, "mean_basin_volumes_Å3": {"U": 16.4, "Co": 9.7, "B": 8.0}}, "ground_state": {"method": "r²SCAN", "program": "our DFT code", "energy_above_hull_meV_per_atom": 0, "magnetic_order": "antiferromagnetic"}, "notes_on_the_results": {"notes": ["The remaining notes are on the crystal's structure and ground state.", "The ground state's moments on uranium are the spins alone, without the orbital moments that spin–orbit coupling brings. The real moments on uranium, and their order, may be quite different, and in many such metals they vanish.", "Spin–orbit coupling takes the ground state's density of states at the Fermi level from 0.36 to 0.44 per eV per atom."]}, "run_times": {"this_property": ["Our DFT code, r²SCAN single point with Bader charges (24 atoms, 360 k-points, spin-polarised): 3.5 min on 16 vCPUs (AMD EPYC)."]}}